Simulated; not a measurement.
{"formula": "CrNi12Si3", "space_group": "P4/mmm", "property": "magnetic ground state among collinear orders", "method": {"name": "r²SCAN", "program": "dft", "known_error": "On metals of V to Ni other than oxides and halides in our tests, it told rightly whether a magnet has a net moment or is an antiferromagnet in 82 of 96, made strong magnets' net moments 14% too large on average, and gave moments to 13 of 22 that have no magnetic order. Its competing phases and elements may have used any of our builds. Put on one zero, their energies agreed within 0.13 meV per atom in nine of ten, but about one magnetic run in fifty ended in another state."}, "notes": ["The moments are spins alone, and a site's is that within a sphere whose radius is about 0.4 of its atom's shortest bond.", "A label such as Ni1 counts that element's sites, in the structure's order.", "The polarisation is averaged over about 0.1 eV.", "Moments that are too large can reverse the polarisation's sign, as they do in iron.", "r²SCAN puts the magnetic metals Cr, Fe and Co too low in energy beside many of their compounds, so one that has been made can seem unstable, most of all where that element is among its competing phases.", "In our tests r²SCAN made most magnetic metals' net moments too large, a few by over half. A weak moment can be several times too large, and even a large one may not be real."], "caution": "Some of these results are doubtful; see the notes after them.", "values": {"magnetic_order": "ferromagnetic", "kind_of_order_is_decided_in_this_method": false, "net_moment_μB_per_formula_unit": 1.82, "magnetisation_T": 0.13, "site_moments_μB": {"Cr": 2.26, "Ni1": 0.05, "Ni3": -0.05, "Ni4": -0.13}, "spin_polarisation_at_fermi_level_percent": 39, "list_of_orders": [{"order": "spins opposed in none of the Cr–Cr pairs at 3.48 Å and all at 13.90 Å", "energy_meV_per_magnetic_atom": -0.8}, {"order": "parallel spins", "energy_meV_per_magnetic_atom": 0}, {"order": "spins opposed in 1/4 of the Cr–Cr pairs at 3.48 Å and none at 13.90 Å", "energy_meV_per_magnetic_atom": 51}, {"order": "spins opposed in all of the Cr–Cr pairs at 3.48 Å and all at 13.90 Å", "energy_meV_per_magnetic_atom": 89}]}, "structure": {"cell": {"a": 3.481, "c": 13.895}, "sites": [["Cr", "1a", 0, 0, 0], ["Ni", "1c", 0.5, 0.5, 0], ["Ni", "1d", 0.5, 0.5, 0.5], ["Ni", "2h", 0.5, 0.5, 0.2523], ["Ni", "4i", 0, 0.5, 0.1281], ["Ni", "4i", 0, 0.5, 0.3758], ["Si", "1b", 0, 0, 0.5], ["Si", "2g", 0, 0, 0.2521]], "relaxed_in": "r²SCAN", "starting_structure": "a calculated one from the Alexandria database"}, "ground_state": {"method": "r²SCAN", "program": "dft", "energy_above_hull_meV_per_atom": 16}, "notes_on_the_results": {"notes": ["By their coarse meshes of k-points, the list's energies can be several meV off.", "The magnetic order is undecided, since the lowest states are too close to rank with confidence. One of them has opposed spins and no net moment, and the values are for another.", "This is the lowest state found from nine collinear starts. The list's distances and energies, per Cr, are from rougher runs with fewer k-points, on the structure relaxed from parallel spins. With the full k-points, and relaxed only where that promised a gain, the best other state lies 0.5 meV per Cr higher. The list leaves out further states, from +89 up."]}}